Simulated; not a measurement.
{"formula": "GaCrSe3", "space_group": "Cmc2_1", "property": "effective masses", "method": {"name": "r²SCAN+rVV10 without spin–orbit coupling or phonons, as the bare bands' conductivity masses, averaged over each edge's carriers at 300 K", "program": "The DFT code and BoltzTraP2 26.3.1"}, "notes": ["The layers lie in the ac plane.", "A carrier's mass is the harmonic mean over directions.", "The distance to the next band is the least at one k-point, among the states within 0.1 eV of the edge.", "The masses are averaged over magnetic domains.", "The moments are held in their order, which a real crystal may have lost at 300 K. Another order, even of nearly the same energy, can halve or double a heavy mass.", "The remaining notes are on the crystal's structure and ground state.", "Without a U, the gap in r²SCAN+rVV10 of a compound with moments on an open d shell can be several times too narrow.", "r²SCAN+rVV10 can choose the wrong magnetic order, or give one to a crystal that really has none."], "caution": "Some of these results are doubtful; see the notes after them.", "structure": {"cell": {"a": 3.768, "b": 19.269, "c": 6.153}, "sites": [["Ga", "4a", 0, 0.1202, 0], ["Cr", "4a", 0, 0.3289, 0.0662], ["Se", "4a", 0, 0.1071, 0.3806], ["Se", "4a", 0, 0.2279, 0.7922], ["Se", "4a", 0, 0.4343, 0.3252]], "relaxed_in": "r²SCAN+rVV10", "starting_structure": "a calculated one from the Alexandria database"}, "values": {"electron_mass_mₑ": 6.4, "electron_masses_by_direction_mₑ": {"along a": 4.4, "along c": 7.5, "along b": 9.0}, "electron_mass_within_layers_mₑ": 5.5, "electron_density_of_states_mass_mₑ": 8.3, "effective_density_of_conduction_states_at_300_K_per_cm3": 6e+20, "distance_to_the_next_conduction_band_of_its_spin_eV": 0.15, "hole_mass_mₑ": 0.8, "hole_masses_by_direction_mₑ": {"along b": 0.42, "along c": 1.3, "along a": 1.6}, "hole_mass_within_layers_mₑ": 1.4, "hole_density_of_states_mass_mₑ": 1.1, "effective_density_of_valence_states_at_300_K_per_cm3": 2.9e+19, "distance_to_the_next_valence_band_of_its_spin_eV": 0.04}, "ground_state": {"method": "r²SCAN+rVV10", "program": "dft", "energy_above_hull_meV_per_atom": 8, "magnetic_order": "antiferromagnetic"}, "notes_on_the_results": {"notes": ["The magnetic cell is twice as large as the crystal's primitive cell. That folds the bands, so the next band can be the same one, brought from another wavevector.", "The remaining notes are on the crystal's structure and ground state.", "The crystal lies 8 meV per atom above another structure of this formula, a measured one (COD 1540345) in space group Pnma.", "In its magnetic order, a distortion shifts atoms by up to 0.01 Å, which is averaged out in the structure that is given."], "on_the_method": {"known_error": "We have no test on magnets or on bands as narrow as its electrons', whose masses depend strongly on the functional, and whose real carriers often hop as small polarons."}}, "run_times": {"this_property": ["r²SCAN+rVV10 single point with band energies, 7 runs (20 atoms, 80 k-points, spin-polarised): from 27 s (bands at 1 k-point) to 5.0 min (bands at 320 k-points) on 16 vCPUs (AMD EPYC), summing to 18 min.", "BoltzTraP2, band interpolation and Boltzmann transport (20 atoms, 14 bands, 675 irreducible k-points): 27 s on 4 vCPUs (AMD EPYC).", "Together these used 5.0 vCPU-hours."]}}